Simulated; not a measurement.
{"formula": "NiRuAs4", "space_group": "P2/m", "property": "plasma frequency and Fermi velocity", "method": {"name": "r²SCAN", "program": "The DFT code and BoltzTraP2 26.3.1", "known_error": "In our tests on 28 metals, its plasma frequencies missed the measured ones by 13% in the median and were mostly too high, most of all in the magnets Fe and FeSn, at 1.7 and 2.6 times the measured."}, "notes": ["BoltzTraP2 interpolated the bands from 548 irreducible k-points. The sums over the Fermi surface are at 300 K, without spin–orbit coupling. The plasma frequency is Drude's, unscreened. All electrons are taken to have one mean free path λ, which isn't calculated. Correlations that make electrons heavier are left out.", "These are the figures of the magnetic order that is given, and can change much with that order."], "caution": "The crystal's structure or ground state is in some doubt; see the notes after the results.", "structure": {"cell": {"a": 5.196, "b": 3.189, "c": 6.025, "beta": 90.07}, "sites": [["Ni", "1a", 0, 0, 0], ["Ru", "1h", 0.5, 0.5, 0.5], ["As", "2m", 0.1751, 0, 0.6364], ["As", "2n", 0.3117, 0.5, 0.1277]], "relaxed_in": "r²SCAN", "starting_structure": "a calculated one, made by putting other elements into a structure from the Materials Project or the Crystallography Open Database and relaxing it with the learned potential PET-OMat"}, "values": {"plasma_frequency_eV": 3.34, "rms_fermi_velocity_1e5_m_per_s": 4.8, "resistivity_times_mean_free_path_1e-16_ohm_m2": 23.2, "lowest_plasma_frequency_eV": 2.78, "highest_plasma_frequency_eV": 4.03, "resistivity_times_mean_free_path_along_best_axis_1e-16_ohm_m2": 17.8, "resistivity_times_mean_free_path_along_worst_axis_1e-16_ohm_m2": 28.9, "spin_polarisation_of_current_percent": 19}, "ground_state": {"method": "r²SCAN", "program": "dft", "energy_above_hull_meV_per_atom": 42, "magnetic_order": "ferromagnetic", "kind_of_order_is_decided_in_this_method": false}, "notes_on_the_results": {"notes": ["The plasma frequency is 4.03 eV along b, 3.07 at 15° from [101] and 2.78 at 6° from [10−1], with a root mean square of 3.34.", "The resistivity times λ is 17.8 × 10⁻¹⁶ Ω m² along b, 26.0 at 7° from the normal to the bc plane and 28.9 at 7° from c, with a harmonic mean of 23.2.", "The mean plasma frequency is 2.57 eV for the majority spin and 2.13 eV for the minority spin, which add in squares. In these sums the two spins have 0.22 and 0.09 states per eV and atom, with root-mean-square velocities of 4.38 and 5.71 × 10⁵ m/s. With one relaxation time, the current's spin polarisation is 19%, in favour of the majority spin.", "The remaining notes are on the crystal's structure and ground state.", "The magnetic order is undecided, since the lowest states are too close to rank with confidence. DFT often gives a metal weak moments that the real one lacks, so this one's may not be real.", "The ground state leaves out spin–orbit coupling, which is strong on Ru, and can change or remove the moments, and with them the order and any gap."]}, "run_times": {"this_property": ["r²SCAN single point with band energies, 3 runs (6 atoms, 864 k-points, spin-polarised): from 17 s (bands at 204 k-points) to 22 s (bands at 548 k-points) on 16 vCPUs (AMD EPYC), summing to 60 s.", "BoltzTraP2, band interpolation and Boltzmann transport, 2 runs (6 atoms): 6 s (7 bands, 204 irreducible k-points) and 8 s (8 bands, 548 irreducible k-points) on 4 vCPUs (AMD EPYC).", "Together these used 17 vCPU-minutes."]}}